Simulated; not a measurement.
{"fragment": "Al(N(CH3)2)Cp", "formula": "AlC7H11N", "abbreviations": {"Cp": "cyclopentadienyl, C5H5"}, "face": "IrAl(110)", "about": "Part of a network of reactions for the thermal atomic layer deposition of IrAl on itself. The slab was cut from the crystal at rev-vdW-DF2's lattice (a = 3.006 Å), and is 6.5 Å thick, with its lowest 50% of atoms held and Al and Ir outermost. In rev-vdW-DF2 it had the lowest surface energy, by only 1 to 3%, of 8 endings of 5 low-index faces that aren't polar, each in its smallest cell, at chemical potentials midway between those of the film's equilibria with its two neighbouring solids. In rev-vdW-DF2's tests of this slab with Cl, CO and an adatom, a finer k-mesh than the energies' moved an energy of adsorption by up to 0.04 eV (2.2%), a wider cell (where the site was the same) by 0.02 eV (1.0%), and more held layers by 0.08 eV (4.1%), where the percentages are of those energies' mean size.", "method": "Plane-wave PAW DFT. rev-vdW-DF2 made the structures and vibrations, from starts that learned potentials proposed, and r²SCAN+rVV10, optB88-vdW and RPBE are single points on those structures. optB88-vdW is close kin to rev-vdW-DF2, so their agreement shows little, and RPBE has no dispersion, so it binds large fragments too weakly. A star marks what is adsorbed. Each fragment is alone in its cell on a clean face, where a film that grows is crowded and rough. Energies are electronic, with no zero-point energy unless they say so. The slab is Al32Ir32, with its lowest 32 atoms held, in a cell of 1.02 nm² by 25 Å, with a dipole correction. Its k-mesh is 2×2 shifted for structures and 3×3 for energies, which are extrapolated from a Gaussian smearing of 0.2 eV. Each energy had a search for lower electronic states. rev-vdW-DF2's also tested for a magnet, and the other methods have spin only where it found one. Free molecules and solids were relaxed in rev-vdW-DF2 too, in cells and meshes of their own, and each method has one cutoff for them and the slab. Atoms count as bonded within 1.22 times the sum of their covalent radii plus 0.1 Å, and hollows of different stacking aren't told apart. Wavenumbers are with the slab held still, so by the reduced mass the stretch of a bond to one of its atoms is too low, by up to about half where that atom is much the lighter.", "search": "The learned potential PET-MAD relaxed 112 starts, which were made by docking it at random sites. It then tried 96 changes to the lowest. Another learned potential relaxed 144 more starts. DFT relaxed 6 of the proposed structures. Its state came from none of those searches' starts, but from a second search or a saddle's descent.", "known_errors": ["Against 9 binding energies of H, O and small molecules on Ru, Rh and Ir, derived from measurements, the mean absolute error was 0.33 eV (29% of the mean size) in rev-vdW-DF2, 0.49 (43%) in r²SCAN+rVV10, 0.33 (29%) in optB88-vdW and 0.29 (25%) in RPBE. In rev-vdW-DF2, all of them were too strong. RPBE's error is mostly that of NH₃ and two alkanes, which it binds too weakly or not at all. In rev-vdW-DF2, 7 differences between them of over 0.2 eV (0.61 on average) were 25% off, and 100% had the right sign. So rev-vdW-DF2 missed our pass mark (0.2 eV and 25%, with differences under 50% off and 85% right in sign). Trends between faces are barely tested. No measured case had a halogen, a precursor or a large ligand, or was on Mo or a compound.", "In all 26 whole reactions that were checked against tabulated enthalpies (of metal halides, carbonyls and RuO₄), all four methods put the way from the gaseous precursor to the film too far uphill, by a mean 1.6 to 1.9 eV a molecule (47% to 57% of the mean size). Their spread doesn't show this error, and how it's shared among the steps is unknown.", "A random 75 early fragments were searched again, about three times as hard and from another seed. In rev-vdW-DF2 that found a state over 0.1 eV lower (3% of a mean formation energy) in 6 of them, by at most 0.8 eV. The larger ones among them had had about 50 to 65 starts on PET-MAD, where later ones have 112."], "first_starts_that_became_something_else_on_PET-MAD": {"Al(cyclo[CCHCHCHCH])(N(CH3)2)* + H*": 2}, "formation_energy_eV": {"reaction": "Al(solid) + 7 CH4(g) + NH3(g) → Al(N(CH3)2)(Cp)* + 10 H2(g)", "rev-vdW-DF2": 4.29, "r²SCAN+rVV10": 4.79, "optB88-vdW": 4.33, "RPBE": 7.01, "range": "2.72 eV, 53% of their mean size (0.50 eV without RPBE)", "signs": "agree"}, "in_rev-vdW-DF2": {"bonded": "Al to 2 Al and 2 Ir; C to 1 Ir (×4); C to 1 Al", "bonds_to_the_slab_Å": {"Al1–Ir(s)": [2.51, 2.57], "Al1–Al(s)": [2.57, 3.14], "C11–Ir(s)": [2.22], "C13–Al(s)": [2.32], "C15–Ir(s)": [2.22], "C17–Ir(s)": [2.22], "C19–Ir(s)": [2.22]}, "own_bonds_Å": {"Al1–N6": 1.81, "C2–N6": 1.45, "N6–C7": 1.45, "Al1–C13": 2.18, "C11–C13": 1.52, "C13–C15": 1.52, "C15–C17": 1.45, "C11–C19": 1.45, "C17–C19": 1.5}, "bader_charge_e": 0.34, "bader_charges_e": {"Al1": 2.14, "C2": 0.36, "N6": -1.38, "C7": 0.34, "C11": -0.13, "C13": -0.69, "C15": -0.13, "C17": -0.15, "C19": -0.15}, "work_function_eV": {"clean": 5.22, "with_it": 4.21}, "d_band_centre_of_the_bonded_atoms_when_clean_eV": -1.69, "largest_move_of_a_slab_atom_Å": 0.17, "wavenumbers_cm-1": "36 55 76 129 145 168 170 190 223 232 245 273 288 320 383 387 407 547 584 632 738 750 851 856 865 915 922 953 964 966 991 1030 1034 1051 1073 1116 1149 1153 1213 1244 1252 1298 1324 1393 1415 1417 1424 1444 1463 2844 2850 2870 2877 2886 2973 2980 3049 3053 3061 3069", "poses_and_their_eV_above_it_on_the_structures_mesh": [["Al to 2 Al and 2 Ir; C to 1 Ir (×4); C to 1 Al", 0.0], ["Al to 2 Al and 2 Ir; N to 1 Al", 0.34], ["Al to 2 Al and 2 Ir; N to 1 Al", 0.35], ["Al to 1 Al and 2 Ir; N to 1 Ir", 0.65]], "structure_Å": "Al1 0.00 0.00 1.79; C2 -0.36 -1.15 4.41; H3 -0.32 -2.26 4.44; H4 -0.10 -0.78 5.42; H5 -1.40 -0.87 4.21; N6 0.54 -0.62 3.41; C7 1.92 -1.01 3.66; H8 2.04 -2.12 3.66; H9 2.27 -0.64 4.64; H10 2.59 -0.60 2.89; C11 -3.22 0.76 1.96; H12 -3.56 -0.16 2.43; C13 -1.78 1.20 2.17; H14 -1.51 1.03 3.23; C15 -1.83 2.70 1.95; H16 -1.07 3.33 2.43; C17 -3.21 3.15 1.92; H18 -3.55 4.06 2.41; C19 -4.08 1.92 1.92; H20 -5.06 1.95 2.41; Al(s) -1.43 0.96 -0.11; Al(s) 2.05 -1.50 -0.04; Ir(s) -0.57 -1.51 -0.21; Ir(s) 1.19 0.96 -0.19; Ir(s) -4.02 1.00 -0.10; Ir(s) -2.33 3.39 -0.10"}, "notes_on_the_results": {"doubts": ["It has a ring that lies on the slab, and holds its Al by only one carbon, so it's well on the way to splitting."]}, "run_times": ["a search for a fragment's poses with the learned potential PET-MAD (84 atoms): 552 s on 16 vCPUs (AMD EPYC).", "relaxations with a learned potential, and not DFT (84 atoms): 31 s on one shared H100.", "rev-vdW-DF2 relaxation of a slab, 7 runs (64 to 84 atoms): 18 to 611 s each on 16 vCPUs (AMD EPYC, Intel Xeon).", "rev-vdW-DF2 single point on a slab, with a search for lower electronic states, 3 runs (64 to 84 atoms): 13 to 182 s each on 16 vCPUs (AMD EPYC).", "r²SCAN+rVV10 single point on a slab, with a search for lower electronic states, 2 runs (64 to 84 atoms): 79 to 388 s each on 16 vCPUs (AMD EPYC, Intel Xeon).", "optB88-vdW single point on a slab, with a search for lower electronic states, 2 runs (64 to 84 atoms): 30 to 36 s each on 16 vCPUs (AMD EPYC).", "RPBE single point on a slab, with a search for lower electronic states, 2 runs (64 to 84 atoms): 19 to 41 s each on 16 vCPUs (AMD EPYC, Intel Xeon).", "rev-vdW-DF2 force constants of an adsorbate by finite differences in the DFT code, 4 runs (84 atoms): 321 to 646 s each on 16 vCPUs (AMD EPYC, Intel Xeon)."]}